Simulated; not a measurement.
{"formula": "PbMgIn2Br6", "space_group": "R3", "property": "relaxed structure and formation energy", "method": {"name": "r²SCAN+rVV10", "program": "dft"}, "notes": ["A learned potential took the relaxation's first steps, and DFT finished it. No distortion of lower symmetry was looked for, except any that an order of spins or orbitals brings, so the crystal may be unstable against one.", "The values with spin–orbit coupling rest on a further run, with no atom moved. All the others leave it out. In our tests on four compounds of Pb, formation energies lay 0.12 eV per atom below measured enthalpies on average without the coupling, and 0.03 below with it.", "The hull is built from a list of measured and predicted phases of these elements, in the same method. Most of those were relaxed by a learned potential and then loosely by DFT, which in a few left the potential's cell as it was.", "Without spin–orbit coupling, which lowers free atoms of Tl, Pb, Bi and Po, the cohesive energy is too high.", "A label such as In1 counts that element's sites, in the structure's order.", "Our list of phases has no other structure of this formula, so none was compared.", "Without spin–orbit coupling, the gap in r²SCAN+rVV10 of a halide of Tl or Pb is typically about 10% too narrow.", "With spin–orbit coupling a gap in r²SCAN+rVV10 is usually too narrow, so it needn't be nearer the real one than the gap without."], "values": {"formation_energy_eV_per_atom": -1.062, "energy_above_hull_meV_per_atom": 67, "cohesive_energy_eV_per_atom": 2.97, "band_gap_eV": 3.06, "gap_is_direct": true, "least_direct_gap_eV": 3.06, "density_g_per_cm3": 4.77, "volume_Å3_per_atom": 32.76, "magnetic_order": "none", "formation_energy_with_spin_orbit_eV_per_atom": -1.028, "band_gap_with_spin_orbit_eV": 2.64, "least_direct_gap_with_spin_orbit_eV": 2.73, "dimensions_of_bonding": 3, "is_polar": true, "nearest_neighbours_Å": {"Mg–Br": 2.65, "Pb–Br": 2.97, "In–Br": 3.26}, "neighbours": {"Pb": "6 Br (3 at 2.97 and 3 at 3.00 Å) [PbBr₆ octahedron, angles 85 to 99°]", "Mg": "6 Br (3 at 2.65 and 3 at 2.69 Å) [MgBr₆ octahedron, angles 87 to 95°]", "In1": "6 Br (3 at 3.31 and 3 at 3.34 Å)", "In2": "6 Br (3 at 3.26 and 3 at 3.52 Å)", "Br1": "1 Mg at 2.65 Å, 1 Pb at 3.00 Å and 2 In at 3.31 and 3.52 Å", "Br2": "1 Mg at 2.69 Å, 1 Pb at 2.97 Å and 2 In at 3.26 and 3.34 Å"}, "lowest_mixture_of_other_formulas": [{"formula": "Pb2InBr5", "space_group": "P2_1/c", "share_of_atoms": 0.4, "formation_energy_eV_per_atom": -0.985, "structure_is_by_analogy": true}, {"formula": "InBr", "space_group": "Cmcm", "share_of_atoms": 0.3, "formation_energy_eV_per_atom": -0.741, "structure_is_from": "the Materials Project"}, {"formula": "MgBr2", "space_group": "P-3m1", "share_of_atoms": 0.3, "formation_energy_eV_per_atom": -1.71, "structure_is_from": "the Materials Project"}], "energy_above_that_mixture_meV_per_atom": 67}, "structure": {"cell": {"a": 7.846, "c": 18.437}, "sites": [["Pb", "3a", 0, 0, 0], ["Mg", "3a", 0, 0, 0.4986], ["In", "3a", 0, 0, 0.2717], ["In", "3a", 0, 0, 0.7713], ["Br", "9b", 0.017, 0.424, 0.2408], ["Br", "9b", 0.094, 0.7242, 0.0771]], "relaxed_in": "r²SCAN+rVV10", "before_relaxation": {"source": "a calculated one from the Alexandria database", "space_group": "R3", "cell": {"a": 7.86, "c": 19.632}, "sites": [["Pb", "3a", 0, 0, 0], ["Mg", "3a", 0, 0, 0.4976], ["In", "3a", 0, 0, 0.2824], ["In", "3a", 0, 0, 0.7868], ["Br", "9b", 0.0124, 0.4233, 0.2372], ["Br", "9b", 0.0932, 0.7286, 0.0789]]}}, "notes_on_the_results": {"notes": ["Through its 6 Br, Pb shares a face with 1 In, edges with 3 In, and corners with 6 Mg and 3 In. Through its 6 Br, Mg shares a face with 1 In, edges with 3 In, and corners with 6 Pb and 3 In. Through its 6 Br, In1 shares a face with 1 Mg, edges with 3 Pb, and corners with 3 Mg and 6 In (In–Br–In 107 to 112°). Through its 6 Br, In2 shares a face with 1 Pb, edges with 3 Mg, and corners with 3 Pb and 6 In (In–Br–In 107 to 112°).", "The formation energy is relative to fcc Pb, hcp Mg, fcc In and solid Br₂.", "No moments survive from a start with parallel spins.", "The band gap is direct, at the zone-boundary point k = (0, 0, 1.5). Here k is in the reciprocal axes of the conventional cell."], "on_the_method": {"known_error": "On compounds with a large volume per atom in our tests, it missed measured formation enthalpies by 0.06 eV per atom and volumes by 1.7% on average. Its competing phases and elements may have used any of our builds. Put on one zero, their energies agreed within 0.13 meV per atom in nine of ten, but about one magnetic run in fifty ended in another state."}}, "run_times": {"relaxation_and_ground_state": ["The learned potential PET-MAD, first guess at the structure, which DFT may not use (10 atoms): 12 s on 4 vCPUs (AMD EPYC).", "r²SCAN+rVV10 single point, 2 runs (10 atoms, 3×3×3 k-mesh): 7 s and 18 s (spin-polarised) on 4 vCPUs (Intel Xeon).", "r²SCAN+rVV10 relaxation (10 atoms, 3×3×3 k-mesh, 8 steps): 29 s on 4 vCPUs (Intel Xeon).", "r²SCAN+rVV10 relaxation (10 atoms, 5×5×5 k-mesh, 2 steps): 6 s on 16 vCPUs (Intel Xeon).", "r²SCAN+rVV10 single point with band energies (10 atoms, 3×3×3 k-mesh, bands at 48 k-points): 5 s on 16 vCPUs (AMD EPYC).", "r²SCAN+rVV10 single point with band energies (10 atoms, 3×3×3 k-mesh, bands at 25 k-points): 11 s on 4 vCPUs (Intel Xeon).", "r²SCAN+rVV10+SOC single point with band energies, 2 runs (10 atoms, 3×3×3 k-mesh): 6 s (with a search for the band edges over many further k-points) and 12 s (bands at 8 k-points) on 16 vCPUs (Intel Xeon).", "Together these used 13 vCPU-minutes."]}}